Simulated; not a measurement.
{"formula": "Na3Mn2Te4", "space_group": "C2/c", "property": "Bader charges", "method": {"name": "r²SCAN+rVV10, with Bader's analysis of the density", "program": "our DFT code", "known_error": "In our tests on over 100 crystals, our DFT code's and VASP's mean charges of an element differed by 0.01 e in the median, and by about 0.3 e at most, in perchlorates, where our DFT code's match a calculation with all the electrons."}, "notes": ["Sites are numbered by element in the order of the structure's list, and are given only where an element's atoms differ by 0.05 e or more.", "A Bader charge is not an oxidation state: in a salt it's usually smaller, and in an alloy it also counts how the atoms share the space.", "Our own script averages the atoms' charges, and gives any maximum of the density on a bond between two like atoms of a non-metal or metalloid to those atoms.", "Electrons between the atoms, as in an electride, count as an atom's unless the density has a maximum there.", "The values leave out spin–orbit coupling.", "The remaining notes are on the crystal's structure and ground state.", "r²SCAN+rVV10 can give a metal moments that are too large, or that the real one lacks, and can choose the wrong order."], "caution": "The crystal's structure or ground state is in some doubt; see the notes after the results.", "values": {"mean_charges_e": {"Na": 0.85, "Mn": 0.89, "Te": -1.08}, "charges_of_unlike_sites_e": {"Te1": -1.16, "Te2": -1.0}, "mean_basin_volumes_Å3": {"Na": 10.4, "Mn": 15.9, "Te": 49.9}}, "structure": {"cell": {"a": 14.192, "b": 11.022, "c": 6.729, "beta": 93.49}, "sites": [["Na", "4e", 0, 0.1082, 0.25], ["Na", "8f", 0.1216, 0.3722, 0.9824], ["Mn", "8f", 0.2084, 0.1322, 0.5711], ["Te", "8f", 0.1085, 0.3343, 0.4882], ["Te", "8f", 0.1532, 0.0857, 0.9367]], "relaxed_in": "r²SCAN+rVV10", "starting_structure": "a calculated one from the Alexandria database"}, "ground_state": {"method": "r²SCAN+rVV10", "program": "our DFT code", "energy_above_hull_meV_per_atom": 36, "magnetic_order": "antiferromagnetic"}, "notes_on_the_results": {"notes": ["The remaining notes are on the crystal's structure and ground state.", "The ground state's bands, in r²SCAN+rVV10, touch or overlap only slightly, and that functional can close a real gap."]}, "run_times": {"this_property": ["Our DFT code, r²SCAN+rVV10 single point with Bader charges (18 atoms, 192 k-points, spin-polarised): 3.8 min on 16 vCPUs (Intel Xeon)."]}}